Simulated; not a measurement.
{"formula": "PdPt2F9", "space_group": "C2", "property": "surface energy and band edges", "of": {"face": "(1 1 -2)", "terminations": ["PtF, with F at 0.12 Å beneath it as cut", "PtF2, with F at 0.30 Å beneath it as cut"]}, "method": {"name": "r²SCAN on a slab, with HSE06 for the band edges that are marked so", "program": "dft", "known_error": "Magnets with a gap are untested, and on ten faces of other crystals ionisation energies were on average 0.8 eV too low in r²SCAN and 0.4 eV off in HSE06, and up to 1.7 and 1.1 too low."}, "notes": ["The slab was started in the crystal's magnetic order, and no other was tried at the face.", "The band edges are the crystal's own, and leave out the face's states in the gap, which either side may hold.", "The moments are sizes, for each element's outermost atoms, however deep those lie. Each is within a sphere whose radius is about 0.4 of its atom's shortest bond, so a change in that bond at the face changes the value by that alone.", "The cut breaks 7.0 Pt–F (2.01 to 2.04 Å) and 3.5 Pd–F (2.29 to 2.33 Å) bonds per nm², for the two new faces together.", "The slab's two sides differ, so its energy and stress are their means, and any pair of numbers is in the order of the terminations.", "The slab's atoms weren't shaken in DFT, so any distortion that orders the orbitals at the face may have been missed. In our tests with a U on six faces whose ions have a choice of orbitals, shaking lowered two surface energies, by 12 and 23%.", "The slab is bare and stoichiometric. A learned potential (PET-OMat) chose its cut and starting positions, from which r²SCAN relaxed it, with its middle held. A reconstruction may have been missed.", "The values leave out spin–orbit coupling.", "The remaining notes are on the crystal's structure and ground state.", "r²SCAN can choose the wrong magnetic order, or give one to a crystal that really has none."], "caution": "Some of these results are doubtful; see the notes after them.", "values": {"mean_surface_energy_J_per_m2": 0.24, "ionisation_energy_eV": [7.59, 7.6], "electron_affinity_eV": [7.26, 7.28], "ionisation_energy_hse06_eV": [8.77, 8.78], "electron_affinity_hse06_eV": [7.69, 7.7], "filled_surface_states_above_valence_top_eV": 0.18, "mean_tensile_surface_stress_averaged_over_directions_N_per_m": -0.5, "outer_atoms_move_out_from_slab_middle_A": [{"Pt": -0.79, "F": -0.02}, {"F": {"least": -1.45, "greatest": -0.01}, "Pt": -0.82}], "moment_within_spheres_of_topmost_atoms_μB": [{"Pd": 0.05}, {"Pd": 0.06}], "their_moment_within_spheres_in_the_crystal_μB": [{"Pd": 0.85}, {"Pd": 0.85}]}, "structure": {"cell": {"a": 8.876, "b": 4.937, "c": 7.529, "beta": 92.91}, "sites": [["Pd", "2a", 0, 0, 0], ["Pt", "4c", 0.1709, 0.465, 0.6525], ["F", "2b", 0, 0.2999, 0.5], ["F", "4c", 0.0334, 0.6393, 0.8066], ["F", "4c", 0.1651, 0.1158, 0.2007], ["F", "4c", 0.1688, 0.7977, 0.4986], ["F", "4c", 0.1701, 0.1524, 0.8052]], "relaxed_in": "r²SCAN", "starting_structure": "a calculated one, made by putting other elements into a structure from the Materials Project or the Crystallography Open Database and relaxing it with the learned potential PET-OMat", "slab": {"atoms": 144, "thickness_A": 17.2, "surface_cell": {"a": 10.16, "b": 11.31, "gamma": 90.3}}}, "ground_state": {"method": "r²SCAN", "program": "dft", "energy_above_hull_meV_per_atom": 79, "magnetic_order": "antiferromagnetic", "kind_of_order_is_decided_in_this_method": false}, "notes_on_the_results": {"notes": ["Relaxing moves F atoms by up to 3.1 Å, so the values are of a face that has rearranged, and may no longer end as it was cut.", "HSE06 changes the step in potential across the face by 0.7 eV, far more than usual, so its band edges are less sure.", "The remaining notes are on the crystal's structure and ground state.", "The crystal's relaxation began in space group P321 with 12 atoms in the primitive cell, and didn't keep that symmetry.", "The magnetic order is undecided, since the states that were compared may fill their orbitals differently.", "Against the structure on which the magnetic orders were first compared, the lowest one's relaxation strains the crystal by up to 4.7% and shifts atoms by up to 0.24 Å.", "Without a U, the gap in r²SCAN of a compound with moments on an open d shell can be several times too narrow."]}, "run_times": {"this_property": ["The learned potential PET-OMat, first guess at the structure, which DFT may not use (24 atoms): 10 s on 4 vCPUs (AMD EPYC).", "The learned potential PET-OMat, screening and relaxations of candidate slabs, 4 runs: from 2.1 min (at most 96 atoms, 1 face) to 9.8 min (at most 96 atoms, 11 faces) on 16 vCPUs (AMD EPYC), summing to 23 min.", "r²SCAN relaxation in a fixed cell, 6 runs (spin-polarised, cell with vacuum): from 5.7 min (72 atoms, 9 k-points, 6 steps) to 14 min (96 atoms, 16 k-points, 5 steps) on 16 vCPUs (Intel Xeon), summing to 61 min.", "r²SCAN relaxation in a fixed cell, 3 runs (spin-polarised, cell with vacuum): from 13 min (144 atoms, 16 k-points, 8 steps) to 18 min (120 atoms, 20 k-points, 8 steps) on 32 vCPUs (Intel Xeon), summing to 46 min.", "r²SCAN single point, 12 runs (spin-polarised): from 36 s (24 atoms, 108 k-points) to 27 min (96 atoms, 30 k-points, cell with vacuum) on 16 vCPUs (Intel Xeon), summing to 1.7 h.", "r²SCAN single point, 4 runs (spin-polarised, cell with vacuum): from 7.3 min (120 atoms, 42 k-points) to 35 min (144 atoms, 30 k-points) on 32 vCPUs (Intel Xeon), summing to 78 min.", "r²SCAN single point with band energies (144 atoms, 30 k-points, bands at 14 k-points, spin-polarised, cell with vacuum): 24 min on 32 vCPUs (Intel Xeon).", "r²SCAN single point with band energies, 3 runs (spin-polarised): from 14 s (24 atoms, 36 k-points, bands at 1 k-point) to 49 min (144 atoms, 33 k-points, bands at 13 k-points, cell with vacuum) on 16 vCPUs (Intel Xeon), summing to 49 min.", "HSE06 single point with band energies (24 atoms, 36 k-points, bands at 3 k-points, spin-polarised): 2.6 min on 16 vCPUs (Intel Xeon).", "HSE06 single point (96 atoms, 4 k-points, spin-polarised, cell with vacuum): 36 min on 16 vCPUs (Intel Xeon).", "HSE06 single point (96 atoms, 5 k-points, spin-polarised, cell with vacuum): 21 min on 32 vCPUs (Intel Xeon).", "Together these used 164 vCPU-hours.", "These runs were for 4 cuts of its faces together."]}}